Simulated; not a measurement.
{"formula": "MoTeSe", "space_group": "P-3m1", "property": "one free layer's structure and bands, and the energy to peel it off the crystal", "method": {"name": "r²SCAN+rVV10", "program": "dft", "known_error": "In our tests its exfoliation energies lay within the wide scatter of measurements for three crystals and 35% under the one measurement for a fourth, the gaps of 11 monolayers were on average a fifth narrower than tunnelling spectra give on a substrate (which itself narrows them), and the ionisation energies of three dichalcogenides were within 0.15 eV of the usual values on a substrate, so that with the narrow gaps their affinities came out 0.4 to 0.6 eV too large, while wide-gap BN's ionisation energy was 1.5 eV too small."}, "notes": ["The layer is polar, so its ionisation energies and affinities are for its lower face and then its upper one, by the heights in its structure.", "The layer's values leave out spin–orbit coupling, which can narrow a gap by several tenths of an eV, and move its edges, where they have Te states.", "The shortest contact between the crystal's layers is Se–Se.", "The layer was relaxed with about 14 Å of vacuum between its images, keeping its symmetry, and wasn't tested for distortions or unstable vibrations. Its cell is converged to about 0.3% by its stress, with any steps made between relaxations in fixed cells.", "The space group and the ground state are the bulk crystal's, as are the sizes of the errors in the later notes, though their warnings about the method hold for the layer too.", "The remaining notes are on the crystal's structure and ground state.", "Without spin–orbit coupling, a narrow gap in r²SCAN+rVV10 of a compound of Sb, Te, Hg or Tl can be too wide as well as too narrow."], "caution": "Some of these results are doubtful; see the notes after them.", "structure": {"free_layer": {"layer_group_in_its_standard_setting": "p3m1", "cell": {"a": 3.422, "b": 3.422, "gamma": 120.0}, "columns": ["element", "x", "y", "height_Å"], "atoms": [["Mo", 0.6667, 0.3333, -0.123], ["Te", 0.3333, 0.6667, 1.727], ["Se", 0.3333, 0.6667, -1.727]], "relaxed_in": "r²SCAN+rVV10"}, "bulk_crystal": {"cell": {"a": 3.422, "c": 13.659}, "sites": [["Mo", "2d", "1/3", "2/3", 0.2341], ["Te", "2d", "1/3", "2/3", 0.6303], ["Se", "2d", "1/3", "2/3", 0.8834]], "relaxed_in": "r²SCAN+rVV10", "starting_structure": "a calculated one from the Materials Project"}}, "values": {"exfoliation_energy_meV_per_Å2": 23.2, "exfoliation_energy_meV_per_atom": 78, "layer_band_gap_eV": 1.38, "layer_gap_is_direct": true, "layer_valence_top_at": "K", "layer_conduction_bottom_at": "K", "layer_ionisation_energy_eV": [5.76, 4.97], "layer_electron_affinity_eV": [4.38, 3.59], "layer_step_in_vacuum_level_eV": 0.79, "layer_magnetic_order": "none", "layer_thickness_between_outermost_nuclei_Å": 3.45, "layer_strain_when_freed_percent": 0.0, "layer_spacing_in_the_crystal_Å": 6.83, "shortest_contact_between_layers_Å": 3.75}, "ground_state": {"method": "r²SCAN+rVV10", "program": "dft", "energy_above_hull_meV_per_atom": 29, "magnetic_order": "none"}, "notes_on_the_results": {"notes": ["Where the edges lie is less sure than the gap, since other valleys may come close.", "The layer's gap in HSE06 isn't given, since that is set up only for a layer with a gap of its own whose two faces' vacuum levels differ by under 0.5 eV.", "In the DFT code's r²SCAN+rVV10, with no dipole correction, the layer's gap is 1.25 eV with spin–orbit coupling and 1.38 eV without. Without the dipole correction, the field of the layer's images can move both these results, so neither can be set against the 1.38 eV that it has with that correction.", "The gap with spin–orbit coupling isn't given as a value, since its run lacks a dipole correction."]}, "run_times": {"this_property": ["r²SCAN+rVV10 single point, 11 runs: from 5 s (3 atoms, 49 k-points, cell with vacuum) to 18 s (6 atoms, 243 k-points) on 4 vCPUs (AMD EPYC), summing to 2.0 min.", "r²SCAN+rVV10 relaxation in a fixed cell, 2 runs (3 atoms, 81 k-points, cell with vacuum): 7 s (5 steps) and 9 s (4 steps) on 4 vCPUs (AMD EPYC).", "r²SCAN+rVV10 single point with band energies, 4 runs (3 atoms, 49 k-points, cell with vacuum): from 6 s (bands at 6 k-points) to 9 s (bands at 39 k-points) on 4 vCPUs (AMD EPYC), summing to 30 s.", "r²SCAN+rVV10+SOC single point with band energies (3 atoms, 36 k-points, bands at 9 k-points, cell with vacuum): 10 s on 4 vCPUs (AMD EPYC).", "r²SCAN+rVV10+SOC single point with band energies (3 atoms, 36 k-points, with a search for the band edges over many further k-points, cell with vacuum): 6 s on 16 vCPUs (AMD EPYC).", "Together these used 13 vCPU-minutes."]}}